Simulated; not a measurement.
{"formula": "CsAuI4O12", "space_group": "P-1", "property": "spin–orbit splittings at the band edges", "method": {"name": "r²SCAN with spin–orbit coupling", "program": "dft", "known_error": "In our tests on 11 semiconductors with no atom heavier than tellurium, r²SCAN's split-off energies were typically 5% under the measured ones (in Carrier and Wei, arXiv:cond-mat/0403409), while its gaps are usually too narrow, and its spin splittings have had only one test against measurement (Sakano et al., arXiv:1205.3005)."}, "notes": ["The bands, and so the gap, were made self-consistent with spin–orbit coupling, with no atom moved.", "The crystal has an inversion, which with time reversal keeps every level twofold, so no band's spins are split.", "Coordinates of k are in the reciprocal axes of the conventional cell.", "The remaining notes are on the crystal's structure and ground state.", "In our tests on compounds of Rh, Ir, Pd, Pt or Au with oxygen or a halogen, the gap in r²SCAN was typically 30 to 50% narrower than HSE06's, which may itself be too wide."], "structure": {"cell": {"a": 7.753, "b": 7.965, "c": 10.977, "alpha": 75.13, "beta": 72.15, "gamma": 84.69}, "sites": [["Cs", "2i", 0.0529, 0.1813, 0.1428], ["Au", "2i", 0.4301, 0.9513, 0.7886], ["I", "2i", 0.2426, 0.3471, 0.7488], ["I", "2i", 0.2314, 0.7932, 0.4667], ["I", "2i", 0.2857, 0.287, 0.4145], ["I", "2i", 0.3374, 0.661, 0.1008], ["O", "2i", 0.047, 0.4127, 0.8631], ["O", "2i", 0.0581, 0.3125, 0.3991], ["O", "2i", 0.1368, 0.3215, 0.6276], ["O", "2i", 0.1782, 0.9815, 0.5342], ["O", "2i", 0.2222, 0.1097, 0.845], ["O", "2i", 0.3008, 0.7591, 0.9342], ["O", "2i", 0.2933, 0.8493, 0.1666], ["O", "2i", 0.3086, 0.6532, 0.5971], ["O", "2i", 0.3444, 0.5143, 0.3404], ["O", "2i", 0.3632, 0.2126, 0.2526], ["O", "2i", 0.4194, 0.3533, 0.9442], ["O", "2i", 0.4817, 0.8569, 0.3724]], "relaxed_in": "r²SCAN", "starting_structure": "a measured one from the Crystallography Open Database"}, "values": {"r²SCAN_gap_without_the_coupling_eV": 2.37, "r²SCAN_gap_with_the_coupling_eV": 2.38, "valence_top_at": "near k = (0.46, −0.37, 0.25)", "conduction_bottom_at": "zone-boundary point k = (0, 0.5, 0.5)", "valence_spin_splitting_meV": 0, "valence_spin_splitting_coefficient_α_eV_Å": 0, "conduction_spin_splitting_meV": 0, "conduction_spin_splitting_coefficient_α_eV_Å": 0}, "measured": ["Measured on CsAu(IO3)4 (C2): band gap 2.6 eV."], "ground_state": {"method": "r²SCAN", "program": "dft", "energy_above_hull_meV_per_atom": 0, "magnetic_order": "none"}, "notes_on_the_results": {"notes": ["Without the coupling, neither edge is a threefold level that lies clear of the other bands, so no split-off energy is given."]}, "run_times": {"this_property": ["r²SCAN+SOC single point with band energies (36 atoms, 18 k-points, with a search for the band edges over many further k-points): 46 s on 16 vCPUs (AMD EPYC)."]}}